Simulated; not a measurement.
{"formula": "TiIrAuZn", "space_group": "P4mm", "property": "Mössbauer parameters", "of": {"nucleus": "193Ir"}, "method": {"name": "r²SCAN", "program": "dft", "known_error": "These runs use's own PAW data, which differ from the ground state's."}, "notes": ["Spin–orbit coupling is left out, which can move the gradients at and beside Ir and Au. In our tests it moved some heavy elements' by next to nothing, and Bi's in Bi₂Se₃ by over half."], "structure": {"cell": {"a": 2.95, "c": 7.034}, "sites": [["Ti", "1a", 0, 0, 0], ["Ir", "1b", 0.5, 0.5, 0.2225], ["Au", "1b", 0.5, 0.5, 0.7149], ["Zn", "1a", 0, 0, 0.4598]], "relaxed_in": "r²SCAN", "starting_structure": "a calculated one from the Alexandria database"}, "values": {"sites": {"Ir": {"isomer_shift_mm_per_s": 0.7, "quadrupole_splitting_mm_per_s": 0.25, "Vzz_1e21_V_per_m2": 1.63, "asymmetry": 0, "Vzz_axis": "along c"}}}, "ground_state": {"method": "r²SCAN", "program": "dft", "energy_above_hull_meV_per_atom": 53, "magnetic_order": "none"}, "notes_on_the_results": {"notes": ["The parameters are for atoms at rest. Velocities are for the γ ray of 73 keV. The splitting has the sign of eQVzz, for the ground level's tabulated quadrupole moment Q of +751 mb (Stone, IAEA, INDC(NDS)-0833, 2021).", "By Löwdin's projections in the DFT code, Ir's d orbitals hold 8.17 electrons, and dxy + dx²−y² − (dxz + dyz)/2 − dz² is −0.14, with z along the axis of Vzz. These counts move charge from anions to cations, so they compare only between sites with like neighbours, and to about 0.03 electron. A positive imbalance makes Vzz more positive, but uneven p orbitals, which aren't counted, often outweigh it.", "The isomer shift is against Ir metal, from the density at the nucleus by a straight line that is fitted to the measured shifts of 7 sites. So few sites make the known error itself unsure, and five of them are complex ions, which we calculated in salts of our own choice."]}, "run_times": {"this_property": ["r²SCAN single point with electric field gradients (4 atoms, 15,884 k-points): 3.0 min on 4 vCPUs (Intel Xeon).", "r²SCAN single point with electric field gradients on a coarser k-mesh as a check (4 atoms, 6,272 k-points): 23 s on 4 vCPUs (Intel Xeon).", "r²SCAN single point (4 atoms, 3,388 k-points): 53 s on 4 vCPUs (Intel Xeon).", "Together these used 17 vCPU-minutes."]}}